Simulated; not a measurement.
{"step": "SiClCH3* → CH3* + SiCl*", "face": "NiSi(111)", "about": "Part of a network of reactions for the thermal atomic layer deposition of NiSi on itself. The slab was cut from the crystal at rev-vdW-DF2's lattice (a = 5.156, b = 3.364, c = 5.600 Å), and is 8.2 Å thick, with its lowest 57% of atoms held and Ni and Si outermost. In rev-vdW-DF2 it had the lowest surface energy, by only 1 to 3%, of 39 endings of 9 low-index faces that aren't polar, each in its smallest cell, at chemical potentials midway between those of the film's equilibria with its two neighbouring solids. In rev-vdW-DF2's tests of this slab with Cl, CO and an adatom, a finer k-mesh than the energies' moved an energy of adsorption by up to 0.01 eV (0.8%), a wider cell (where the site was the same) by 0.009 eV (0.7%), and more held layers by 0.03 eV (2.3%), where the percentages are of those energies' mean size.", "method": "Plane-wave PAW DFT in our DFT code. rev-vdW-DF2 made the structures and vibrations, from starts that learned potentials proposed, and r²SCAN+rVV10, optB88-vdW and RPBE are single points on those structures. optB88-vdW is close kin to rev-vdW-DF2, so their agreement shows little, and RPBE has no dispersion, so it binds large fragments too weakly. A star marks what is adsorbed. Each fragment is alone in its cell on a clean face, where a film that grows is crowded and rough. Energies are electronic, with no zero-point energy unless they say so. The slab is Ni42Si48, with its lowest 51 atoms held, in a cell of 1.16 nm² by 25 Å, with a dipole correction. Its k-mesh is 2×2 shifted for structures and 3×3 shifted for energies, which are extrapolated from a Gaussian smearing of 0.2 eV. Each energy had a search for lower electronic states. rev-vdW-DF2's also tested for a magnet, and the other methods have spin only where it found one. Wavenumbers are with the slab held still, so by the reduced mass the stretch of a bond to one of its atoms is too low, by up to about half where that atom is much the lighter. Reactants and products are each at their lowest found, and apart, from runs that aren't among those timed here. Atoms count as bonded within 1.22 times the sum of their covalent radii plus 0.1 Å, and hollows of different stacking aren't told apart.", "search": "The learned potential PET-MAD began 18 scans and 40 guesses with the bonds half made, and refined the lowest, which it also tried at 24 other places. Another learned potential climbed from 32 copies of the lowest tops. DFT tried 3 of the lowest paths, and a lower one may exist. Moves between sites and conformers are taken to be faster than the step. One calculator jumped between all these structures, which is the likely cause of any warning on its trajectory's energy.", "known_errors": ["Against 15 barriers of small molecules on Ru, Rh, Ir and NiAl, derived from measurements (three are those of functionals that match molecular beams, one of them RPBE), the mean absolute error was 0.41 eV (46% of the mean size) in rev-vdW-DF2, 0.50 (55%) in r²SCAN+rVV10, 0.35 (39%) in optB88-vdW and 0.16 (18%) in RPBE. On average rev-vdW-DF2 put the 7 from the gas 0.56 eV (77%) too low, the 5 splittings on the surface 0.29 eV (31%) too low and the 3 recombinations 0.28 eV (22%) too high. In rev-vdW-DF2, 29 differences between them of over 0.2 eV (0.87 on average) were 58% off, and 86% had the right sign. So rev-vdW-DF2 missed our pass mark (0.2 eV and 25%, with differences under 50% off and 85% right in sign). RPBE met it. Trends between faces are barely tested. No measured case had a halogen, a precursor or a large ligand, or was on Mo or a silicide.", "A random 162 steps were searched again on PET-MAD alone, about three times as hard and from another seed. In rev-vdW-DF2 its top was over 0.1 eV lower (about 14% of a typical barrier) in 24, and that much higher in 11. Only 10 of the lower ones were converged saddles that lead to the products, and those were at most 0.5 eV lower.", "As a test of the program alone, VASP made r²SCAN+rVV10 single points on the same structures for 1099 steps of smaller fragments without spin. Its barriers differed from our DFT code's by a mean 0.004 eV (0.6% of their mean size), and by at most 0.03."], "outcome": "The top is a saddle that was converged on DFT's forces, with a negative curvature along its mode. DFT relaxations from its two sides gave the structures before and after it. Those could stop at 0.05 eV/Å, so either may be a shelf and no true minimum.", "top_above_the_reactants_eV": {"rev-vdW-DF2": 1.06, "r²SCAN+rVV10": 0.96, "optB88-vdW": 1.21, "RPBE": 1.26, "range": "0.30 eV, 27% of their mean size (0.25 eV without RPBE)"}, "reaction_energy_eV": {"rev-vdW-DF2": -0.75, "r²SCAN+rVV10": -0.96, "optB88-vdW": -0.64, "RPBE": -0.69, "range": "0.32 eV, 42% of their mean size (0.32 eV without RPBE)", "signs": "agree"}, "rates": {"about": "By transition-state theory, at kT/h over the highest in free energy of the top and the two sides, with no tunnelling, diffusion or count of equivalent paths. Where two fragments meet, a constant is per site, and is to be multiplied by both coverages. The adsorbate's atoms vibrate harmonically on a rigid slab, with imaginary modes and those under 50 cm⁻¹ raised to that, which understates the entropy of what is loosely bound.", "°C": [200, 300, 400], "forward": {"rev-vdW-DF2_zero_point_change_to_the_top_eV": -0.04, "rev-vdW-DF2_prefactor_over_the_top_at_300_°C_per_s": "1.5e+12", "log10_rate_constant_per_s": {"rev-vdW-DF2": [1.4, 3.3, 4.6], "r²SCAN+rVV10": [2.4, 4.1, 5.3], "optB88-vdW": [-0.3, 1.9, 3.5], "RPBE": [-0.8, 1.5, 3.1], "range": [3.2, 2.6, 2.2], "range_without_RPBE": [2.7, 2.2, 1.8]}}, "backward": {"rev-vdW-DF2_zero_point_change_to_the_top_eV": -0.03, "rev-vdW-DF2_prefactor_over_the_top_at_300_°C_per_s": "1.5e+12", "log10_rate_constant_per_s": {"rev-vdW-DF2": [-6.8, -3.5, -1.1], "r²SCAN+rVV10": [-8.0, -4.5, -2.0], "optB88-vdW": [-7.3, -3.9, -1.5], "RPBE": [-8.3, -4.7, -2.2], "range": [1.5, 1.2, 1.1], "range_without_RPBE": [1.2, 1.0, 0.9]}}}, "in_rev-vdW-DF2": {"apart": {"SiClCH3*": "Si to 2 Si", "CH3*": "C to 1 Si", "SiCl*": "Si to 2 Ni and 3 Si"}, "along_the_path": {"before": {"eV_against_the_top_on_the_structures_mesh": -0.54, "parting_C1–Si5_Å": 1.9, "bonded": "Si to 1 Ni and 2 Si; Cl to 1 Ni"}, "top": {"eV_against_the_top_on_the_structures_mesh": 0.0, "parting_C1–Si5_Å": 2.08, "bonded": "C to 1 Si; Si to 2 Ni and 3 Si"}, "after": {"eV_against_the_top_on_the_structures_mesh": -1.13, "parting_C1–Si5_Å": 3.22, "bonded": "C to 1 Si; Si to 2 Ni and 3 Si"}}, "at_the_top": {"bonds_to_the_slab_Å": {"C1–Si(s)": [2.27], "Si5–Si(s)": [2.34, 2.41, 2.71], "Si5–Ni(s)": [2.62, 2.76]}, "own_bonds_Å": {"C1–H2": 1.1, "C1–H3": 1.1, "C1–H4": 1.11, "C1–Si5": 2.08, "Si5–Cl6": 2.16}, "bader_charge_e": -0.3, "bader_charges_e": {"C1": -0.74, "H2": 0.07, "H3": 0.07, "H4": 0.04, "Si5": 0.98, "Cl6": -0.72}, "work_function_eV": {"clean": 4.92, "with_it": 4.74}, "d_band_centre_of_the_bonded_atoms_when_clean_eV": -2.1, "largest_move_of_a_slab_atom_Å": 0.23, "wavenumbers_cm-1": "146i 56 109 129 184 218 262 308 377 411 625 699 1219 1344 1363 2851 2953 3039", "structure_Å": "C1 0.00 0.00 2.00; H2 0.06 1.00 2.46; H3 -0.48 -0.73 2.66; H4 1.06 -0.32 1.95; Si5 -1.66 0.42 0.81; Cl6 -2.69 1.06 2.60; Si(s) 0.73 -0.43 -0.11; Ni(s) -0.21 1.28 -1.37; Si(s) -2.25 2.24 -0.66; Si(s) -2.57 -1.49 -0.19; Ni(s) -4.05 0.53 -0.26"}}, "run_times": ["a search for a fragment's poses with the learned potential PET-MAD (96 atoms): 545 s on 16 vCPUs (AMD EPYC).", "a search for a step's saddles with the learned potential PET-MAD (96 atoms): 2,032 s on 16 vCPUs (AMD EPYC).", "rev-vdW-DF2 search for a saddle and its ends in our DFT code, with the learned potential PET-MAD choosing the steps, 2 runs (96 atoms): 465 to 562 s each on 16 vCPUs (AMD EPYC).", "rev-vdW-DF2 relaxation of a slab in our DFT code (90 atoms): 40 s on 16 vCPUs (AMD EPYC).", "rev-vdW-DF2 single point on a slab in our DFT code, with a search for lower electronic states, 3 runs (90 to 96 atoms): 27 to 265 s each on 16 vCPUs (AMD EPYC).", "r²SCAN+rVV10 single point on a slab in our DFT code, with a search for lower electronic states, 2 runs (90 to 96 atoms): 126 to 142 s each on 16 vCPUs (AMD EPYC).", "optB88-vdW single point on a slab in our DFT code, with a search for lower electronic states, 2 runs (90 to 96 atoms): 44 to 51 s each on 16 vCPUs (AMD EPYC).", "RPBE single point on a slab in our DFT code, with a search for lower electronic states, 2 runs (90 to 96 atoms): 29 to 42 s each on 16 vCPUs (AMD EPYC).", "searches for saddles and their ends with a learned potential, and not DFT (96 atoms): 19 s on one shared H100.", "rev-vdW-DF2 force constants of an adsorbate by finite differences in our DFT code (96 atoms): 822 s on 16 vCPUs (Intel Xeon)."]}